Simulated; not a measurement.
{"formula": "SrRh2Zn2", "space_group": "I4/mmm", "property": "orbital make-up of the electronic states", "method": {"name": "r²SCAN, with Löwdin's projections of the states", "program": "our DFT code", "known_error": "In our tests on 61 crystals, our DFT code and VASP agreed within 0.05 eV on a centre and 1 point on a share nine times in ten, but another choice of orbitals often changes a share by 10 to 60% of itself, and typically moves a centre by 0.1 eV, or by 0.3 for an early metal's d and 0.7 for a metal's p."}, "notes": ["Our DFT code projects the states on free atoms' orbitals, made orthogonal by Löwdin's method, and our own script averages over energy, so counts and shares are approximate.", "A shell's centre is the mean energy of the middle 80% of its filled states, over all its element's atoms, and its marks are the means around their 10% and 90% points. Its count includes its share of the bonds, so a formally empty shell has one too.", "In our tests against measurement (in arXiv:1505.05245 and arXiv:2007.11150), r²SCAN put the d states of Zn and Cd 1.6 to 3.2 eV too high.", "Energies are from the Fermi level, and states are counted down to −12 eV, or −17 for Zn 3d. A shell may have gaps between its marks, so its centre is a mean and needn't be a level. Weight in a distant band can pull a mark far out, and the centre too.", "Densities of states are of both spins, and are converged to about 5%, except beside narrow peaks and in dips. Those at the Fermi level are averaged over about 0.1 eV, so beside a steep edge they take in its tail.", "The rest of the states lies in shells that aren't named, such as most elements' outer s, or in no orbital, as between the atoms. Most metals' empty p shells aren't projected on, so their neighbours' counts and shares take in part of that weight.", "The empty d shell of Sr is projected on for the shares, and not for the counts.", "The d shell of Sr is wide enough to take in part of the neighbours' states, so its weight at the Fermi level can be too high."], "structure": {"cell": {"a": 4.266, "c": 20.759}, "sites": [["Sr", "4e", 0, 0, 0.1314], ["Rh", "4d", 0, 0.5, 0.25], ["Rh", "4e", 0, 0, 0.4341], ["Zn", "4c", 0, 0.5, 0], ["Zn", "4e", 0, 0, 0.3124]], "relaxed_in": "r²SCAN", "starting_structure": "a calculated one from the Alexandria database"}, "values": {"filled_shells": {"Rh 4d": {"electrons_per_atom": 8.9, "centre_eV": -1.67, "lower_mark_eV": -3.5, "upper_mark_eV": -0.6}, "Zn 3d": {"electrons_per_atom": 10.0, "centre_eV": -6.86, "lower_mark_eV": -7.2, "upper_mark_eV": -6.6}}, "states_at_the_fermi_level_per_eV_per_atom": 0.54, "mean_states_per_eV_per_atom_in_ranges_from_the_fermi_level": {"−1.5 to 0 eV": 1.27, "−0.3 to 0 eV": 0.55, "0 to 0.3 eV": 0.38, "0 to 1.5 eV": 0.38}, "shares_at_the_fermi_level_percent": {"Rh 4d": 57, "Sr 4d": 12, "Zn 3d": 2, "the rest": 30}, "states_at_the_fermi_level_per_eV_per_atom_of_its_element": {"Sr 4d": 0.31, "Rh 4d": 0.76, "Zn 3d": 0.023}}, "ground_state": {"method": "r²SCAN", "program": "our DFT code", "energy_above_hull_meV_per_atom": 70, "magnetic_order": "none"}, "notes_on_the_results": {"notes": ["Within 1.5 eV of the Fermi level the density of states, per eV and atom and averaged over about 0.1 eV, is highest (1.99) at −0.75 eV. It stays above half of that from −2.53 to −0.43 eV, which reaches beyond those 1.5 eV. Within 1.5 eV of the Fermi level it is lowest (0.32) at +1.45 eV."]}, "run_times": {"this_property": ["Our DFT code, r²SCAN single point with density of states, 2 runs (10 atoms, 9×9×9 k-mesh, 16×16×16 k-mesh for the density of states): 60 to 63 s each on 16 vCPUs (Intel Xeon).", "Of these, the runs added for the analysis of the shells (methods run: r²SCAN) used 16 vCPU-minutes.", "Of these, the runs added for the analysis of the Fermi level (methods run: r²SCAN) used 17 vCPU-minutes.", "A calculation may also rest on runs that weren't added for it."]}}